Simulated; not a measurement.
{"conductor": "Ru (hcp)", "grain_boundary": "asymmetric 86° boundary (8 -9 1 5)/(4 -3 -1 -15)", "guest": "C", "series": ["C at the asymmetric 86° boundary (8 -9 1 5)/(4 -3 -1 -15) of Ru (hcp)", "1.93 guests per nm² at the asymmetric 86° boundary (8 -9 1 5)/(4 -3 -1 -15) of Ru (hcp)"], "method_of_the_energies": "Plane-wave PAW DFT in our DFT code, at 0 K, without vibrations or spin–orbit coupling. The periodic cell has 236 atoms, and two boundaries about 16 Å apart, which an inversion makes alike. r²SCAN relaxed its atoms (to 0.015 eV/Å, on a coarser mesh, and without the program's test for saddles) and its third vector. The energies are single points on a mesh of 20 k-points in the whole zone, in a single layer along the normal, with a Gaussian smearing of 0.15 eV extrapolated to none, and with the search for lower electronic states on. Those in PBEsol and RPBE are on r²SCAN's structures, scaled evenly to each method's own bulk volume. The plane waves fade out smoothly around 540 eV in r²SCAN, 510 eV in PBEsol and 510 eV in RPBE. The segregation energy is the mean cost of moving a guest to the boundary from the perfect crystal, so a negative one favours the boundary. In the perfect crystal the guest has the lowest of 3 forms that r²SCAN relaxed, in holes that a learned potential proposed or in an atom's place. That cell is fixed, and has 144 sites and 66 k-points. Any of the host's atoms that are gained or lost count at the bulk's energy. The clean boundary has the same cutoffs and k-points.", "method_of_the_resistance": "Landauer transmission at zero bias between two semi-infinite perfect crystals, from plane-wave PAW DFT in our DFT code, in r²SCAN, PBEsol and LAK (the meta-GGA of Lebeda, Aschebrock and Kümmel), all on one structure. The junction's potential comes from a slab of 351 atoms, with about 15 Å or more of each crystal, k-points that span 38 Å or more, a Gaussian smearing of 0.1 eV and no search for lower electronic states. Each crystal's potential comes from a bulk run of its own. The plane waves fade out smoothly around 540 eV in r²SCAN, 510 eV in PBEsol and 570 eV in LAK. The conductance per area, G, is averaged over the electrons' energies at 300 K, with the atoms at rest, and is summed over 52 inequivalent k-points in r²SCAN, on a fixed mesh of 10×10. With G₁ and G₂ the perfect crystals' ballistic conductances, the specific resistance is 1/G − (1/G₁ + 1/G₂)/2, a formula that takes the arriving electrons' directions to be randomised. 1 fΩ m² is 10⁻¹⁵ Ω m². The junction is one boundary of the periodic cell, cut midway to the next on each side, and not relaxed again. The program's second, refined self-consistent run was left out.", "structure_found_by": "The clean boundary is the lowest that r²SCAN relaxed after a search on learned potentials. Each of its repeats was given 2 guests. 2 independent searches, and one more from their best, made 3,806 trials on the learned NEP89 and PET-MAD-XS, many with annealing, that varied the guests' places and the host's atoms. The learned PET-MAD ranked the best, and another learned potential annealed the lowest again. r²SCAN relaxed 8 candidates, and this is the lowest that ended soundly, as the relaxation's mesh ranked them. No larger repeat was tried, and the search kept the boundary to a layer about 10 Å thick. The host could rebuild, so the added resistance includes any change of the host's own form, and the segregation energy any gain that the clean boundary's search had missed.", "tests": "For three lone O and C atoms at such boundaries in Ru and Cu, finer meshes at the boundary changed the segregation energy by at most 0.025 eV (2.5%). A finer sum over k-points, with 15 Å of each crystal in place of 11, changed the added resistance by at most 3% of itself. Thicker grains weren't tested with a guest. Without one, grains about 1.7 times as thick changed the resistance by 7% in MoSi2, by 4% in Cu and by under 2% in seven other conductors. On 15 ordered grain boundaries in 11 conductors, 25 Å of each crystal in the slab changed the resistance by at most 0.5%. As a second code, SIESTA with TBtrans repeated 21 of our smaller general boundaries and faults in PBEsol, on the same structures and by the same formula. Of those, 9 had guests, and all were drawn at random. Our DFT code's whole resistance differed from SIESTA's by a median 0.9%, and by at most 19%.", "lab_check": "We found no usable measurement of what a known amount of an impurity adds to a boundary's resistance. On elemental metals' clean boundaries this method missed its lab check, as in earlier studies, since real polycrystals resisted up to several times as much. These energies haven't been compared with measurements.", "geometry": {"chosen": "At random, from the boundaries with unlike planes on the two sides that fit a small periodic cell, are turned by over 15° and lie over 10° from a symmetric one. It stands for a general boundary, but isn't a draw from a real film's.", "lower grain": {"plane": "(8 -9 1 5)", "along_x": "[0 -1 1 -2]"}, "upper grain": {"plane": "(4 -3 -1 -15)", "along_x": "[-2 -5 7 0]"}, "disorientation_deg": 86, "that_smallest_equivalent_rotation's_axis_from_the_boundary's_normal_deg": 52, "largest_strain_of_either_grain_in_the_plane_percent": 0.14, "r²SCAN_lattice_constants_A": [2.704, 2.704, 4.262]}, "guests_per_nm2": 1.93, "segregation_energy_eV": {"r²SCAN": -1.55, "PBEsol": -1.62, "RPBE": -1.36}, "resistance": {"r²SCAN": {"specific_resistance_fOhm_m2": 0.826, "conductance_per_fOhm_m2": 0.6963, "perfect_crystal's_ballistic_conductance_per_fOhm_m2": {"lower grain": 1.53, "upper grain": 1.76}, "percent_of_channels_reflected": {"lower grain": 54.6, "upper grain": 60.5}, "percent_that_must_reflect_for_want_of_a_channel_at_the_same_wavevector_of_this_cell": {"lower grain": 0.0, "upper grain": 13.0}, "change_in_the_resistance_on_every_other_k_point_percent": 0.2}, "PBEsol": {"specific_resistance_fOhm_m2": 0.827, "conductance_per_fOhm_m2": 0.6946, "perfect_crystal's_ballistic_conductance_per_fOhm_m2": {"lower grain": 1.53, "upper grain": 1.75}, "percent_of_channels_reflected": {"lower grain": 54.5, "upper grain": 60.4}, "percent_that_must_reflect_for_want_of_a_channel_at_the_same_wavevector_of_this_cell": {"lower grain": 0.0, "upper grain": 13.0}, "change_in_the_resistance_on_every_other_k_point_percent": 0.2}, "LAK": {"specific_resistance_fOhm_m2": 0.834, "conductance_per_fOhm_m2": 0.6934, "perfect_crystal's_ballistic_conductance_per_fOhm_m2": {"lower grain": 1.54, "upper grain": 1.77}, "percent_of_channels_reflected": {"lower grain": 54.9, "upper grain": 60.8}, "percent_that_must_reflect_for_want_of_a_channel_at_the_same_wavevector_of_this_cell": {"lower grain": 0.0, "upper grain": 13.0}, "change_in_the_resistance_on_every_other_k_point_percent": 0.3}}, "its_range_across_methods_as_percent_of_their_mean": 0.9, "resistivity_that_one_such_boundary_across_a_line_every_10_nm_would_add_uOhm_cm": {"r²SCAN": 8.26, "PBEsol": 8.27, "LAK": 8.34}, "the_clean_boundary": {"r²SCAN_energy_J_m2": 2.27, "specific_resistance_fOhm_m2": {"r²SCAN": 0.814, "PBEsol": 0.816, "LAK": 0.822}}, "added_resistance": {"fOhm_m2": {"r²SCAN": 0.012, "PBEsol": 0.011, "LAK": 0.012}, "as_percent_of_the_clean": {"r²SCAN": 1.5, "PBEsol": 1.4, "LAK": 1.5}, "agreement": "It's within our margin of 1.5% in some of the methods.", "fOhm_m2_on_every_other_k_point": {"r²SCAN": 0.008, "PBEsol": 0.008, "LAK": 0.008}}, "the_boundary": {"about": "In r²SCAN, against the perfect crystal with as many atoms. An atom is disturbed if its dozen or so nearest neighbours lie, as a root mean square, over 0.26 Å from their places on either side. Those counts, the distances and the holes are of the host's atoms alone. A guest's neighbours reach to 1.25 times its shortest bond to another element, allowing for the atoms' sizes.", "guests": [{"height_over_the_boundary's_plane_A": -1.3, "neighbours_A": [["Ru", 1.97], ["Ru", 2.04], ["Ru", 2.06], ["Ru", 2.11], ["Ru", 2.14]], "Voronoi_volume_A3": 9.5, "Bader_charge_e": -0.79}, {"height_over_the_boundary's_plane_A": 0.3, "neighbours_A": [["Ru", 2.08], ["Ru", 2.1], ["Ru", 2.1], ["Ru", 2.11], ["Ru", 2.25], ["Ru", 2.3], ["Ru", 2.34]], "Voronoi_volume_A3": 9.8, "Bader_charge_e": -0.91}], "the_guest_in_the_bulk": {"sort": "an added atom", "neighbours_A": [["Ru", 2.0], ["Ru", 2.0], ["Ru", 2.0], ["Ru", 2.0], ["Ru", 2.0], ["Ru", 2.0]], "Voronoi_volume_A3": 8.0, "Bader_charge_e": -0.9}, "with_the_guests": {"repeat's_area_A2": 103.6, "excess_volume_A3_per_A2": 0.4, "disturbed_atoms_per_nm2": 38.6, "thickness_of_their_layer_A": 6.8, "change_in_pairs_within_3.24_A_per_nm2": {"Ru–Ru": -21.2}, "shortest_distances_A": {"Ru–Ru": {"here": 2.38, "in_the_bulk": 2.64}}, "roomiest_hole's_distance_to_its_atoms_A": {"here": 2.18, "in_the_bulk": 1.89}}, "clean": {"repeat's_area_A2": 103.6, "excess_volume_A3_per_A2": 0.33, "disturbed_atoms_per_nm2": 38.6, "thickness_of_their_layer_A": 6.7, "change_in_pairs_within_3.24_A_per_nm2": {"Ru–Ru": -19.3}, "shortest_distances_A": {"Ru–Ru": {"here": 2.38, "in_the_bulk": 2.64}}, "roomiest_hole's_distance_to_its_atoms_A": {"here": 2.19, "in_the_bulk": 1.89}}}, "structure": {"repeat_in_the_plane_A": [[9.7382, 0.0, 0.0], [0.3638, 10.6345, 0.0]], "lower_crystal": {"fills_the_heights_below_A": -0.13, "vectors_A": [[9.7382, 0.0, 0.0], [0.3638, 10.6345, 0.0], [1.1266, -2.4437, 0.2608]], "atoms_A": [["Ru", 5.617, 1.09, -0.022], ["Ru", 4.123, 0.629, 2.108]]}, "atoms_between_A": [["Ru", 5.62, 1.089, -0.021], ["Ru", 4.482, 9.546, 0.021], ["Ru", 7.107, 9.277, 0.233], ["Ru", 5.615, 7.1, 0.286], ["Ru", 8.233, 6.834, 0.504], ["Ru", 6.734, 4.659, 0.545], ["Ru", 9.359, 4.391, 0.763], ["Ru", 7.861, 2.217, 0.802], ["Ru", 0.744, 1.952, 1.018], ["Ru", 9.349, 10.405, 1.062], ["Ru", 2.238, 10.137, 1.293], ["Ru", 0.741, 7.959, 1.319], ["Ru", 3.365, 7.696, 1.534], ["Ru", 1.872, 5.518, 1.587], ["Ru", 4.498, 5.252, 1.812], ["Ru", 2.998, 3.076, 1.843], ["Ru", 5.618, 2.811, 2.051], ["Ru", 4.13, 0.629, 2.114], ["Ru", 6.741, 0.367, 2.313], ["Ru", 5.617, 8.827, 2.37], ["Ru", 8.233, 8.548, 2.585], ["Ru", 6.749, 6.376, 2.637], ["Ru", 9.364, 6.105, 2.834], ["Ru", 7.874, 3.923, 2.912], ["Ru", 0.758, 3.672, 3.108], ["Ru", 8.995, 1.484, 3.154], ["Ru", 1.896, 1.225, 3.348], ["Ru", 0.754, 9.677, 3.436], ["Ru", 3.379, 9.413, 3.639], ["Ru", 1.858, 7.252, 3.675], ["Ru", 4.5, 6.982, 3.863], ["Ru", 2.993, 4.815, 3.947], ["Ru", 5.623, 4.531, 4.16], ["Ru", 4.114, 2.359, 4.184], ["Ru", 6.709, 2.067, 4.413], ["Ru", 5.608, 10.513, 4.474], ["Ru", 8.217, 10.284, 4.642], ["Ru", 6.741, 8.093, 4.755], ["Ru", 9.36, 7.809, 4.94], ["Ru", 7.877, 5.635, 4.996], ["Ru", 0.768, 5.396, 5.217], ["Ru", 9.007, 3.246, 5.24], ["Ru", 0.358, 0.778, 5.404], ["Ru", 1.875, 2.965, 5.469], ["Ru", 2.998, 0.511, 5.689], ["Ru", 1.883, 8.965, 5.776], ["Ru", 3.016, 6.542, 5.949], ["Ru", 4.516, 8.685, 6.047], ["Ru", 5.601, 6.255, 6.192], ["Ru", 4.131, 4.005, 6.302], ["Ru", 6.785, 3.743, 6.496], ["Ru", 5.248, 1.619, 6.618], ["Ru", 7.85, 1.356, 6.639], ["Ru", 9.273, 9.516, 6.859], ["Ru", 6.665, 9.848, 6.899], ["Ru", 7.846, 7.355, 7.083], ["Ru", 0.824, 7.153, 7.292], ["C", 1.977, 0.276, 7.358], ["Ru", 9.003, 4.943, 7.371], ["Ru", 1.924, 4.653, 7.488], ["Ru", 2.84, 2.177, 7.834], ["Ru", 0.282, 1.255, 7.949], ["Ru", 4.087, 5.818, 8.168], ["Ru", 4.069, 10.233, 8.249], ["Ru", 6.626, 5.411, 8.436], ["Ru", 5.63, 8.053, 8.56], ["Ru", 1.335, 9.551, 8.619], ["Ru", 5.187, 3.379, 8.625], ["Ru", 6.667, 1.007, 8.833], ["Ru", 7.972, 3.125, 8.932], ["C", 0.73, 5.528, 8.972], ["Ru", 8.128, 9.093, 9.034], ["Ru", 0.808, 3.241, 9.226], ["Ru", 3.104, 7.892, 9.38], ["Ru", 0.366, 7.425, 9.756], ["Ru", 4.479, 1.453, 9.987], ["Ru", 7.578, 6.857, 10.076], ["Ru", 1.962, 0.91, 10.096], ["Ru", 9.025, 0.358, 10.336], ["Ru", 2.316, 5.492, 10.366], ["Ru", 4.95, 6.113, 10.409], ["Ru", 9.309, 4.972, 10.634], ["Ru", 6.743, 10.306, 10.815], ["Ru", 4.175, 9.697, 10.913], ["Ru", 6.74, 4.269, 10.917], ["Ru", 1.546, 9.193, 11.177], ["Ru", 4.147, 3.752, 11.222], ["Ru", 8.678, 8.655, 11.544], ["Ru", 1.58, 3.149, 11.547], ["Ru", 8.626, 2.603, 11.658], ["Ru", 6.028, 7.998, 11.751], ["Ru", 3.374, 7.38, 11.961], ["Ru", 6.049, 1.977, 12.014], ["Ru", 0.787, 6.782, 12.259], ["Ru", 3.391, 1.339, 12.277], ["Ru", 0.772, 0.783, 12.497], ["Ru", 7.886, 6.174, 12.525], ["Ru", 7.901, 0.208, 12.799], ["Ru", 5.263, 5.561, 12.841], ["Ru", 2.651, 4.99, 12.975], ["Ru", 5.607, 10.194, 13.093], ["Ru", 9.763, 4.394, 13.215], ["Ru", 3.022, 9.638, 13.329], ["Ru", 7.157, 3.802, 13.509], ["Ru", 0.413, 9.036, 13.624], ["Ru", 4.522, 3.198, 13.772], ["Ru", 7.518, 8.436, 13.874], ["Ru", 1.9, 2.605, 14.09], ["Ru", 4.887, 7.826, 14.115], ["Ru", 9.027, 2.036, 14.326], ["Ru", 2.277, 7.225, 14.355], ["Ru", 6.4, 1.427, 14.575], ["Ru", 9.395, 6.636, 14.596], ["Ru", 3.774, 0.837, 14.869], ["Ru", 6.772, 6.041, 14.881], ["Ru", 1.148, 0.247, 15.098], ["Ru", 4.134, 5.443, 15.167], ["Ru", 8.643, 10.28, 15.374], ["Ru", 1.527, 4.86, 15.392]], "upper_crystal": {"fills_the_heights_above_A": 15.518, "vectors_A": [[-9.7382, 0.0, 0.0], [-0.3638, -10.6345, 0.0], [-2.6212, -0.5951, 0.2604]], "atoms_A": [["Ru", 1.526, 4.858, 15.41], ["Ru", 1.903, 2.616, 14.064]]}}, "run_times": ["search for the boundary's low forms, on the learned potentials NEP89, PET-MAD-XS and PET-MAD, 3 runs: 3,799 to 3,899 s each on 32 vCPUs (AMD EPYC).", "anneals by molecular dynamics, and relaxations with a learned potential, and not DFT (236 atoms): 316 s on one shared H100.", "r²SCAN relaxation of a form of the boundary, in our DFT code, 8 runs (236 atoms): 22 to 33 s each on one H100.", "r²SCAN single points of the grains' perfect crystals, in our DFT code, 2 runs (2 atoms): 8 to 21 s each on one H200.", "r²SCAN relaxation of the clean boundary, in our DFT code (232 atoms): 12 s on one H200.", "relaxations of the guest in the perfect crystal's holes, on the learned potential PET-MAD (145 atoms): 63 s on 16 vCPUs (Intel Xeon).", "r²SCAN relaxation of the guest in the perfect crystal, in our DFT code, 3 runs (144 to 145 atoms): 190 to 307 s each on 16 vCPUs (AMD EPYC).", "r²SCAN single point of the perfect supercell, in our DFT code (144 atoms): 56 s on 16 vCPUs (AMD EPYC).", "r²SCAN single point of the guest in the perfect crystal, in our DFT code (145 atoms): 96 s on one H200.", "r²SCAN single point of the perfect supercell, in our DFT code (144 atoms): 72 s on one H200.", "PBEsol relaxation of the bulk, in our DFT code (2 atoms): 8 s on 16 vCPUs (AMD EPYC).", "PBEsol single point of the guest in the perfect crystal, in our DFT code (145 atoms): 54 s on one H200.", "PBEsol single point of the perfect supercell, in our DFT code (144 atoms): 40 s on one H200.", "RPBE relaxation of the bulk, in our DFT code (2 atoms): 9 s on 16 vCPUs (AMD EPYC).", "RPBE single point of the guest in the perfect crystal, in our DFT code (145 atoms): 67 s on one H200.", "RPBE single point of the perfect supercell, in our DFT code (144 atoms): 44 s on one H200.", "r²SCAN single point of the bicrystal with its guests, in our DFT code (236 atoms): 198 s on one H100.", "PBEsol single point of the bicrystal with its guests, in our DFT code (236 atoms): 88 s on one H100.", "PBEsol single points of the grains' perfect crystals, in our DFT code (2 atoms): 9 s on one H200.", "RPBE single point of the bicrystal with its guests, in our DFT code (236 atoms): 60 s on one H100.", "RPBE single points of the grains' perfect crystals, in our DFT code (2 atoms): 10 s on one H200.", "r²SCAN single point of the bicrystal, in our DFT code (232 atoms): 176 s on one H200.", "PBEsol single point of the bicrystal, in our DFT code (232 atoms): 81 s on one H200.", "RPBE single point of the bicrystal, in our DFT code (232 atoms): 50 s on one H200.", "r²SCAN transmission in our DFT code (351 atoms): 388 s on one H100.", "PBEsol transmission in our DFT code (351 atoms): 340 s on one H100.", "LAK transmission in our DFT code (351 atoms): 426 s on one H100.", "r²SCAN transmission in our DFT code (349 atoms): 325 s on one H200.", "PBEsol transmission in our DFT code (349 atoms): 302 s on one H200.", "LAK transmission in our DFT code (349 atoms): 375 s on one H200.", "r²SCAN relaxation of the boundary with its guests taken out again, in our DFT code (232 atoms): 23 s on one H100."]}